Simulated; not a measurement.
{"formula": "ZrSiO4", "space_group": "I4_1/amd", "property": "point defect", "of": {"defect": "Al on Si's site"}, "method": {"name": "HSE06 supercell at one k-point, with the atoms relaxed from where r²SCAN left them after a search in PBEsol, and corrected for its size, with r²SCAN's changes of energy in a larger supercell of 252 atoms", "program": "VASP 6.6.1, with our DFT code for the band gap and the permittivities, and pydefect 0.10.1 for the correction", "known_error": "Only two deep acceptors' levels were checked, which were 0.06 and 0.13 eV deeper than measured; it binds localised holes less deeply than our study in r²SCAN, by up to 2 eV in the widest gaps; those tests had no larger supercell and no relaxation in the hybrid."}, "notes": ["Charges from +1 to −1 were calculated, in a supercell of 96 atoms whose images lie 11.1 Å apart. There, at one mean-value k-point, away from Γ, VASP relaxed nine defect structures with PBEsol, and then, with r²SCAN, the best at each charge that the defect held. A relaxation stops, often at its first step in the second functional, once it is predicted to gain under 4 meV more in the first or 8 meV in the second, and that gain is counted. One that runs out of steps may have up to 50 meV left. The size correction (after Kumagai and Oba) uses a static permittivity of 11.9 to 12.6 by axis.", "Only the nearest neighbours are listed, so longer bonds may be left out.", "The remaining notes are on the crystal's structure and ground state.", "The gap in r²SCAN is typically 20 to 30% too narrow, by our tests."], "caution": "Some of these results are doubtful; see the notes after them.", "structure": {"origin_choice": 2, "cell": {"a": 6.624, "c": 5.989}, "sites": [["Zr", "4a", 0, 0.75, 0.125], ["Si", "4b", 0, 0.25, 0.375], ["O", "16h", 0, 0.066, 0.1959]], "relaxed_in": "r²SCAN", "starting_structure": "a measured one from the Crystallography Open Database"}, "values": {"host_band_gap_eV": 6.45, "stable_charges": [0, -1], "further_charges_may_be_stable": true, "transition_levels": [{"charges": "0/-1", "above_valence_band_eV": 0.63, "below_conduction_band_eV": 5.82}], "capture_of_a_carrier": {"charge_before": 0, "captures": "electron", "zero_phonon_line_eV": 5.82, "relaxation_energy_eV": 1.36, "mean_phonon_energy_meV": 63, "huang_rhys_factor": 21.8, "classical_barrier_to_nonradiative_capture_eV": 3.64, "emission_peak_if_radiative_eV": 4.45, "emission_width_at_300_K_eV": 0.75}}, "ground_state": {"method": "r²SCAN", "program": "our DFT code", "energy_above_hull_meV_per_atom": 0, "magnetic_order": "none"}, "notes_on_the_results": {"notes": ["VASP then relaxed the perfect cell and four of the defect's structures in HSE06, on the same lattice. The perfect cell's atoms moved by up to 0.01 Å, which gained 0.01 eV, and the defect's structures were given the same moves beforehand. The valence-band top is the perfect cell's highest level, moved by r²SCAN's step from its k-point to the true top, and the gap of 6.4 eV is HSE06's by our DFT code.", "With r²SCAN, VASP also relaxed the states that are stable or nearly so in a larger supercell, of 252 atoms whose images lie 14.5 Å apart, and corrected them likewise. That changed their energies by −0.02 eV at 0 and −0.01 eV at −1. HSE06 wasn't run in that cell, and its energies at those charges are given the same changes.", "As the Fermi level rises through the gap, the defect's charge goes from 0 to −1. (0/−1) lies 0.63 eV above the valence-band top and 5.82 eV below the conduction-band bottom. No positive state was found to be stable in the gap (but no starting structure put a second hole into the first one's distortion).", "Counting from the valence-band top, the study from r²SCAN's energies, in the same gap, has (0/−1) at 1.03 eV. That study's energy at a charge of 0 isn't plain r²SCAN's, whose self-interaction tends to spread a carrier. The trapped hole's energy is taken from its orbital, as calculated in the same structure without that carrier.", "At a charge of −1, it has 4 O at 1.73 Å, where Si had 4 O at 1.62 Å. At a charge of 0, with one unpaired electron and 77% of the atoms' spin on one O, it has 4 O at 1.70 to 1.81 Å, where Si had 4 O at 1.62 Å.", "At a charge of +1 it can rearrange, but the best such structure that was found misses being stable by 0.24 eV where it comes nearest: it has 4 O at 1.67 to 1.78 Å, where Si had 4 O at 1.62 Å, and lies 0.4 Å off the site.", "The defect's own relaxation in HSE06 gained 0.02 eV at +1, 0.01 eV at 0 and 0.01 eV at −1. With self-interaction taken out, the study in r²SCAN traps a hole 1.03 eV from the valence-band top, at a charge of 0. Methods can differ by half an eV or more on such a carrier, even on one structure.", "At a charge of 0 the defect can capture an electron from the conduction-band bottom, which frees 5.82 eV. The atoms then move, by 2.2 amu^½ Å in mass-weighted distance, and give 1.36 eV to phonons, so the emission peaks at 4.45 eV. Of that relaxation, 0.36 eV is the correction for the cell's size, mostly for the ions' polarisation beyond it. The motion and its forces are only those within the cell. By the forces that set off that motion, the phonons' mean energy is 63 meV, and so the Huang–Rhys factor is 22. That makes the band 0.69 eV wide at half its height in the cold, and 0.75 eV at 300 K. The two states' parabolas cross 3.6 eV up, which is the classical barrier to capture without light. Any error in HSE06's gap passes into these energies. Stiff modes rule the phonons' mean energy, so the Huang–Rhys factor is a lower bound. In our one test, HSE06 put the emission of C in GaN 0.6 eV too low.", "HSE06 often makes so wide a gap too narrow, by a few tenths of an eV or, in the widest, by over 2 eV, so levels may lie further from one edge or both than is given, and one just inside the true gap may be missed."]}, "run_times": {"this_property": ["Our DFT code, r²SCAN single point (12 atoms, 4×4×4 k-mesh): 5 s on 4 vCPUs (AMD EPYC).", "Our DFT code, HSE06 single point with band energies (12 atoms, 45 k-points, bands at 5 k-points): 21 s on 16 vCPUs (AMD EPYC).", "Our DFT code, r²SCAN single point with band energies (12 atoms, 192 k-points, bands at 4 k-points): 8 s on 4 vCPUs (AMD EPYC).", "Our DFT code, r²SCAN DFPT Γ-point phonons, permittivity and Born charges with their ground state (12 atoms, 4×4×4 k-mesh, further k-points of its own for the field's response): 8 s on 16 vCPUs (AMD EPYC).", "pydefect, finite-size charge corrections, 17 runs: 2 to 4 s each on 4 vCPUs, summing to 42 s.", "Its runs, timed or not, include those on the perfect crystal, and the semilocal search for the defect's structures."]}}